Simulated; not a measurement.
{"material": "Ga0.75Sc0.25N with In on 4.17% of the cation sites, stress-free", "wanted": "its permittivity, stiffness and piezoelectric constants", "series": ["Wurtzites with 2 In on cation sites, in a cell of 48 formula units, stress-free: the host changes", "Ga0.75Sc0.25N with 2 X on cation sites, in a cell of 48 formula units, stress-free: the element X changes", "Ga0.75Sc0.25N with n In on cation sites, in a cell of 48 formula units, stress-free: the number n changes"], "method": "Plane-wave PAW DFT in our DFT code, at 0 K, in a neutral periodic cell of 48 formula units, Ga34Sc12In2N48, with a smooth cutoff centred at 570 eV (510 in HSE06). Structures were searched with the learned potential PET-MAD, and relaxed on the forces of r²SCAN+rVV10. The cations are in one fixed quasi-random arrangement. The cell's a and c are relaxed, and it keeps its hexagonal shape. Values in r²SCAN, PBEsol, LDA and HSE06 are each relaxed again in that functional, on its own lattice. Gaps are between the last filled and the first empty level on four k-points that include Γ, after a search for lower electronic states. Optical permittivities and Born charges are by perturbation theory, on k-points that our DFT code refines. The ions' harmonic response, the stiffness and the Berry phases are by finite differences on a shifted 2×2×2 k-mesh, and in HSE06 on those four points.", "definitions": "Permittivities are relative and at fixed strain, stiffnesses are at fixed field, and piezoelectric constants are the proper ones. All are those of one domain, with no part from moving walls, hopping defects or a change of phase. Axis 3 is c, from a cation to the anion that it bonds along c, and the tensors are averaged about it. d33f = e33/C33 and e31f = e31 − e33·C13/C33 are a clamped film's, kt² = e33²/(e33² + ε₀·ε33·C33), and the sound speed is the longitudinal one at open circuit. The effective polar frequency is that at which one vibration with all the Born charges' strength would give the ions' part of the permittivity. The shifts are means along axis 3, for a field or a strain along it, and linearity is tested only there. Coordinations are Hoppe's effective ones.", "known_errors": ["Mean errors of r²SCAN+rVV10 against measurements at room temperature, with marks that were set beforehand: undoped wurtzites' stiffness, 5% on 15 values (mark 10%); undoped wurtzites' piezoelectric constants, 17% on 6 values (mark 20%); undoped wurtzites' static permittivity, 8% on 5 values (mark 15%); d33 in wurtzite alloys other than AlScN, 57% on 4 values (mark 30%), which misses; their gain in d33, 37% on 6 changes with doping (mark 50%); wurtzites' optical permittivity, 12% on 11 values (mark 10%) and 37% on 5 changes with doping (mark 50%), which misses.", "For GaN alone, the sizes were off by these amounts: static permittivity +0 to +1% (2 values); stiffness −2 to +5% (5 values); optical permittivity +1% (1 value).", "Most alloys' measured values are films' or resonators', and laboratories differ by up to about half, so that error may not all be the method's. Strained films, GaN's piezoelectric constants and hosts other than AlN, GaN and ZnO weren't checked against measurements.", "Against denser k-meshes, in three alloys, the semilocal permittivities, stiffnesses and e33 moved by 0.2% at most, and the shears' e by under 2%.", "In 8 polar cells VASP, along our DFT code's patterns of shifts, differed on average by 12.6% in the ions' part of ε33, 1.2% in e33 and 0.3% in C33.", "In 12 nitride alloys, the standard deviation between two or three quasi-random arrangements was 0 to 8% in e33, 1 to 12% in d33f and 0 to 5% in ε33."], "phases": {"wurtzite": {"static_permittivity_33": {"r²SCAN+rVV10": 12.59, "r²SCAN": 12.66, "PBEsol": 13.31, "LDA": 12.91, "HSE06": 12.19}, "static_permittivity_11": {"r²SCAN+rVV10": 10.49, "r²SCAN": 10.56, "PBEsol": 11.1, "LDA": 10.76, "HSE06": 10.14}, "optical_permittivity_33": {"r²SCAN+rVV10": 5.89, "r²SCAN": 5.88, "PBEsol": 6.42, "LDA": 6.29, "HSE06": 5.49}, "optical_permittivity_11": {"r²SCAN+rVV10": 5.73, "r²SCAN": 5.72, "PBEsol": 6.22, "LDA": 6.11, "HSE06": 5.35}, "e33_C_per_m2": {"r²SCAN+rVV10": 1.52, "r²SCAN": 1.43, "PBEsol": 1.48, "LDA": 1.58, "HSE06": 1.45}, "e31_C_per_m2": {"r²SCAN+rVV10": -0.53, "r²SCAN": -0.49, "PBEsol": -0.51, "LDA": -0.56, "HSE06": -0.5}, "e15_C_per_m2": {"r²SCAN+rVV10": -0.29, "r²SCAN": -0.26, "PBEsol": -0.28, "LDA": -0.3, "HSE06": -0.27}, "d33_pm_per_V": {"r²SCAN+rVV10": 9.2, "r²SCAN": 8.5, "PBEsol": 9.4, "LDA": 9.8, "HSE06": 8.4}, "d31_pm_per_V": {"r²SCAN+rVV10": -3.7, "r²SCAN": -3.4, "PBEsol": -3.9, "LDA": -4.0, "HSE06": -3.4}, "d15_pm_per_V": {"r²SCAN+rVV10": -3.6, "r²SCAN": -3.3, "PBEsol": -3.7, "LDA": -3.9, "HSE06": -3.2}, "d33f_pm_per_V": {"r²SCAN+rVV10": 5.77, "r²SCAN": 5.43, "PBEsol": 5.89, "LDA": 5.98, "HSE06": 5.42}, "e31f_C_per_m2": {"r²SCAN+rVV10": -1.22, "r²SCAN": -1.13, "PBEsol": -1.19, "LDA": -1.3, "HSE06": -1.13}, "thickness_coupling_kt2_percent": {"r²SCAN+rVV10": 7.3, "r²SCAN": 6.5, "PBEsol": 6.9, "LDA": 7.6, "HSE06": 6.8}, "C33_GPa": {"r²SCAN+rVV10": 264, "r²SCAN": 264, "PBEsol": 251, "LDA": 264, "HSE06": 268}, "C11_GPa": {"r²SCAN+rVV10": 295, "r²SCAN": 293, "PBEsol": 280, "LDA": 297, "HSE06": 301}, "C12_GPa": {"r²SCAN+rVV10": 140, "r²SCAN": 136, "PBEsol": 133, "LDA": 144, "HSE06": 137}, "C13_GPa": {"r²SCAN+rVV10": 120, "r²SCAN": 116, "PBEsol": 115, "LDA": 124, "HSE06": 117}, "C44_GPa": {"r²SCAN+rVV10": 79, "r²SCAN": 79, "PBEsol": 74, "LDA": 77, "HSE06": 83}, "sound_speed_along_c_km_per_s": {"r²SCAN+rVV10": 7.25, "r²SCAN": 7.24, "PBEsol": 7.05, "LDA": 7.17, "HSE06": 7.3}, "gap_eV": {"r²SCAN+rVV10": 2.66, "r²SCAN": 2.66, "PBEsol": 2.23, "LDA": 2.43, "HSE06": 3.45}, "lattice_constants_A": {"r²SCAN+rVV10": [3.281, 5.217], "r²SCAN": [3.287, 5.231], "PBEsol": [3.282, 5.221], "LDA": [3.252, 5.173], "HSE06": [3.286, 5.225]}, "what_explains_them_in_r²SCAN+rVV10": {"c_over_a": 1.59, "mean_u": 0.3834, "least_and_most_buckling_of_a_column_A": [0.47, 0.68], "volume_per_cation_site_A3": 24.31, "density_g_per_cm3": 5.424, "by_element": {"Ga": {"coordination": 4.0, "bond_A": 1.956, "bader_charge_e": 1.65, "born_charge_11_33_e": [2.7, 2.79], "shift_against_N_pm_per_MV_per_cm": 0.26, "shift_against_N_pm_per_percent_of_strain": 0.82}, "Sc": {"coordination": 4.0, "bond_A": 2.078, "bader_charge_e": 1.9, "born_charge_11_33_e": [3.02, 3.3], "shift_against_N_pm_per_MV_per_cm": 0.41, "shift_against_N_pm_per_percent_of_strain": 2.31}, "In": {"coordination": 4.0, "bond_A": 2.127, "bader_charge_e": 1.55, "born_charge_11_33_e": [2.77, 2.95], "shift_against_N_pm_per_MV_per_cm": 0.32, "shift_against_N_pm_per_percent_of_strain": 1.24}, "N": {"coordination": 3.9, "bond_A": 1.985, "bader_charge_e": -1.71, "born_charge_11_33_e": [-2.78, -2.92]}}, "effective_polar_frequency_11_33_per_cm": [538, 478], "ions'_part_of_the_permittivity_33": {"linear": 6.7, "between fields of ±1 MV/cm": 6.7}, "with_the_ions_clamped": {"e33_C_per_m2": -0.87, "C33_GPa": 377}, "ions'_part_of_e33_C_per_m2": {"linear": 2.4, "between strains of ±0.5%": 2.4}}}}, "changes": {"from": "GaN with Sc on 25% of the cation sites, stress-free", "the wurtzite phase's static permittivity along c": {"r²SCAN+rVV10": 0.09, "r²SCAN": 0.09, "PBEsol": 0.1, "LDA": 0.09, "HSE06": 0.06, "methods_agree_on_the_sign": "yes"}, "the wurtzite phase's e33, in C/m²": {"r²SCAN+rVV10": 0.0, "r²SCAN": 0.0, "PBEsol": 0.0, "LDA": 0.0, "HSE06": 0.0, "methods_agree_on_the_sign": "too close to tell"}, "the wurtzite phase's d33 with its plane clamped, in pm/V": {"r²SCAN+rVV10": 0.13, "r²SCAN": 0.13, "PBEsol": 0.11, "LDA": 0.11, "HSE06": 0.09, "methods_agree_on_the_sign": "yes"}, "the wurtzite phase's thickness coupling kt², in %": {"r²SCAN+rVV10": 0.1, "r²SCAN": 0.1, "PBEsol": 0.1, "LDA": 0.1, "HSE06": 0.1, "methods_agree_on_the_sign": "too close to tell"}, "the wurtzite phase's C33, in GPa": {"r²SCAN+rVV10": -5, "r²SCAN": -6, "PBEsol": -5, "LDA": -5, "HSE06": -5, "methods_agree_on_the_sign": "yes"}}, "r²SCAN+rVV10_structure_of_the_wurtzite_phase": {"cell_A": [[9.842, 0.0, 0.0], [0.0, 11.364, 0.0], [0.0, 0.0, 10.434]], "fractional_positions": {"Ga": "0.9990 0.0033 0.0001; 0.1634 0.2507 0.0008; 0.0005 0.1633 0.2511; 0.1650 0.4090 0.2492; 0.9955 0.0002 0.5013; 0.1565 0.2523 0.5014; 0.9971 0.1648 0.7512; 0.1637 0.4160 0.7524; 0.0005 0.4965 0.0001; 0.1610 0.9211 0.2543; 0.9980 0.4982 0.5041; 0.1606 0.7531 0.5091; 0.9950 0.6671 0.7497; 0.1623 0.9210 0.7485; 0.3321 0.1725 0.2592; 0.5017 0.4114 0.2546; 0.5078 0.2492 0.5010; 0.3331 0.4973 0.0056; 0.5006 0.7490 0.9970; 0.5051 0.9207 0.2540; 0.5079 0.7517 0.5034; 0.5014 0.9152 0.7473; 0.8349 0.2458 0.0039; 0.6668 0.1621 0.2558; 0.6720 0.9977 0.5031; 0.8339 0.2463 0.5001; 0.6721 0.1606 0.7481; 0.6645 0.5034 0.0030; 0.8347 0.7503 0.9964; 0.8345 0.9222 0.2521; 0.6724 0.5029 0.5008; 0.8330 0.7515 0.5054; 0.6716 0.6733 0.7521; 0.8388 0.9163 0.7490", "Sc": "0.1604 0.7519 0.9877; 0.3301 0.0017 0.0068; 0.5028 0.2534 0.0014; 0.3332 0.9972 0.4852; 0.3292 0.1655 0.7396; 0.5025 0.4177 0.7448; 0.3335 0.6720 0.2463; 0.3295 0.4964 0.4892; 0.3351 0.6663 0.7428; 0.6716 0.9954 0.9947; 0.8327 0.4107 0.2459; 0.6663 0.6723 0.2455", "In": "0.0014 0.6693 0.2521; 0.8345 0.4142 0.7526", "N": "0.9998 0.0021 0.1893; 0.1652 0.2456 0.1904; 0.9982 0.1636 0.4387; 0.1514 0.4115 0.4352; 0.9993 0.0024 0.6884; 0.1509 0.2549 0.6881; 0.9989 0.1685 0.9403; 0.1664 0.4159 0.9416; 0.0094 0.4928 0.1848; 0.1705 0.7656 0.1843; 0.9984 0.6653 0.4562; 0.1511 0.9122 0.4407; 0.0101 0.5060 0.6901; 0.1560 0.7561 0.6991; 0.9872 0.6568 0.9373; 0.1585 0.9265 0.9346; 0.3330 0.0048 0.2144; 0.5014 0.2462 0.2023; 0.3311 0.1803 0.4493; 0.5136 0.4132 0.4435; 0.3329 0.9893 0.6866; 0.5122 0.2427 0.6886; 0.3269 0.1725 0.9397; 0.5005 0.4262 0.9438; 0.3329 0.4891 0.1984; 0.4992 0.7636 0.1836; 0.3324 0.6783 0.4514; 0.5150 0.9123 0.4403; 0.3241 0.4927 0.6858; 0.5119 0.7541 0.6894; 0.3388 0.6604 0.9462; 0.4965 0.9097 0.9343; 0.6674 0.0014 0.1952; 0.8327 0.2357 0.1908; 0.6693 0.1625 0.4431; 0.8341 0.4144 0.4490; 0.6700 0.9960 0.6928; 0.8338 0.2370 0.6858; 0.6758 0.1685 0.9348; 0.8310 0.4138 0.9596; 0.6570 0.4977 0.1893; 0.8324 0.7645 0.1819; 0.6707 0.6674 0.4447; 0.8344 0.9156 0.4412; 0.6669 0.5149 0.6866; 0.8349 0.7532 0.6922; 0.6685 0.6682 0.9425; 0.8464 0.9117 0.9349"}}, "run_times": ["one phase's search with PET-MAD, and its r²SCAN+rVV10 relaxations in our DFT code, 2 runs (96 atoms): 168 to 208 s each on 8 vCPUs (AMD EPYC).", "r²SCAN+rVV10 relaxations and responses to fields and strains, for 1 phase, in our DFT code (96 atoms): 133 s on one H200.", "the phases relaxed again in r²SCAN, in our DFT code, with steps from PET-MAD (96 atoms): 108 s on 8 vCPUs (AMD EPYC).", "r²SCAN relaxations and responses to fields and strains, for 1 phase, in our DFT code (96 atoms): 80 s on one H200.", "the phases relaxed again in PBEsol, in our DFT code, with steps from PET-MAD (96 atoms): 43 s on 8 vCPUs (AMD EPYC).", "PBEsol relaxations and responses to fields and strains, for 1 phase, in our DFT code (96 atoms): 79 s on one H200.", "the phases relaxed again in LDA, in our DFT code, with steps from PET-MAD (96 atoms): 80 s on 8 vCPUs (AMD EPYC).", "LDA relaxations and responses to fields and strains, for 1 phase, in our DFT code (96 atoms): 66 s on one H200.", "HSE06 relaxations and responses to fields and strains, for 1 phase, in our DFT code (96 atoms): 222 s on one H200."]}